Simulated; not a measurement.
{"formula": "Nb3Be2", "space_group": "P4/mbm", "property": "orbital make-up of the electronic states", "method": {"name": "r²SCAN, with Löwdin's projections of the states", "program": "our DFT code", "known_error": "In our tests on 61 crystals, our DFT code and VASP agreed within 0.05 eV on a centre and 1 point on a share nine times in ten, but another choice of orbitals often changes a share by 10 to 60% of itself, and typically moves a centre by 0.1 eV, or by 0.3 for an early metal's d and 0.7 for a metal's p."}, "notes": ["Our DFT code projects the states on free atoms' orbitals, made orthogonal by Löwdin's method, and our own script averages over energy, so counts and shares are approximate.", "A shell's centre is the mean energy of the middle 80% of its filled states, over all its element's atoms, and its marks are the means around their 10% and 90% points. Its count includes its share of the bonds, so a formally empty shell has one too.", "Energies are from the Fermi level, and states are counted down to −17 eV. A shell may have gaps between its marks, so its centre is a mean and needn't be a level. Weight in a distant band can pull a mark far out, and the centre too.", "Densities of states are of both spins, and are converged to about 5%, except beside narrow peaks and in dips. Those at the Fermi level are averaged over about 0.1 eV, so beside a steep edge they take in its tail.", "The rest of the states lies in shells that aren't named, such as most elements' outer s, or in no orbital, as between the atoms. Most metals' empty p shells aren't projected on, so their neighbours' counts and shares take in part of that weight."], "structure": {"cell": {"a": 6.509, "c": 3.362}, "sites": [["Nb", "2a", 0, 0, 0], ["Nb", "4h", 0.1796, 0.6796, 0.5], ["Be", "4g", 0.3864, 0.8864, 0]], "relaxed_in": "r²SCAN", "starting_structure": "a calculated one from the Materials Project"}, "values": {"filled_shells": {"Nb 4d": {"electrons_per_atom": 4.1, "centre_eV": -1.47, "lower_mark_eV": -3.6, "upper_mark_eV": -0.3}}, "states_at_the_fermi_level_per_eV_per_atom": 0.85, "mean_states_per_eV_per_atom_in_ranges_from_the_fermi_level": {"−1.5 to 0 eV": 1.29, "−0.3 to 0 eV": 1.27, "0 to 0.3 eV": 0.6, "0 to 1.5 eV": 0.39}, "shares_at_the_fermi_level_percent": {"Nb 4d": 69, "the rest": 31}, "states_at_the_fermi_level_per_eV_per_atom_of_its_element": {"Nb 4d": 0.98}}, "ground_state": {"method": "r²SCAN", "program": "our DFT code", "energy_above_hull_meV_per_atom": 0, "magnetic_order": "none"}, "notes_on_the_results": {"notes": ["Within 1.5 eV of the Fermi level the density of states, per eV and atom and averaged over about 0.1 eV, is highest (1.55) at −0.75 eV. It stays above half of that from −1.68 to +0.03 eV, which reaches beyond those 1.5 eV. Within 1.5 eV of the Fermi level it is lowest (0.25) at +1.10 eV."]}, "run_times": {"this_property": ["Our DFT code, r²SCAN single point with density of states (10 atoms, 396 k-points, 2,000-point k-mesh for the density of states): 12 s on 16 vCPUs (AMD EPYC)."]}}